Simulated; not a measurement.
{"series": "Films of MoRh (space group Pmma) with diffuse faces", "what_changes": "the face and the current's direction", "about": "These values are gathered from the members' own records, and the series may have further members that aren't given here. A pair of members is compared in the methods that have both. The methods disagree on it if two put it in opposite orders, each by more than any stated margin, and it's otherwise too close to tell if one is within that margin. Signs are counted likewise. A percentage is null where the mean size is within the margin. Agreement between methods doesn't show that they're right.", "quantities": [{"quantity": "the resistivity at 10 nm and 295 K, in µΩ cm", "methods_and_checks": ["Plane-wave PAW DFT, on perfect crystals, each at its functional's own 0 K lattice. Each film or square line is a flawless single crystal at 295 K, with the bulk's bands, and with walls that are assumed to scatter every electron diffusely. Grain boundaries, liners, surface states and confinement are left out, so the narrowest widths only show that model's limit. It's solved in the relaxation-time approximation, in which each state takes the transport time of the nearest patch of the Fermi surface in the bulk's full Boltzmann solution for scattering by phonons. A mean is over 192 evenly spread orientations, as for long grains in series. This model passed its lab check on elemental metals' films. With diffuse faces the main method differed from 16 measured rises in resistivity of thin single-crystal films, of 6 elemental metals and nearly all from one laboratory, by 39% on average (12 too low), where our limit for passing is 50%, and gave about half of the one magnet's. It differed from 12 less certain values by a factor of 1.5 on average. An earlier study of this model missed a stricter limit on more films. Lines are unchecked. No compound has a firm check. The indices count a conventional cell whose a, b and c are 4.40, 2.73 and 4.81 Å. In r²SCAN and r²SCAN with spin–orbit coupling the program warned that its phonons hadn't converged with their meshes. Its lattice has imaginary harmonic phonons at 295 K in r²SCAN and r²SCAN with spin–orbit coupling, of up to 0.8i meV. Whether the real crystal keeps this structure wasn't calculated."], "members": [{"member": "(001), with the current along [010]", "PBEsol": 11.5, "RPBE": 14.1}, {"member": "(001), with the current at right angles to [010]", "PBEsol": 14.0, "RPBE": 17.3}, {"member": "(100), with the current along [010]", "PBEsol": 11.4, "RPBE": 13.8}, {"member": "(100), with the current at right angles to [010]", "PBEsol": 14.2, "RPBE": 16.7}, {"member": "(010), with the current along [100]", "PBEsol": 13.9, "RPBE": 17.1}, {"member": "(010), with the current at right angles to [100]", "PBEsol": 14.6, "RPBE": 17.1}, {"member": "(110), with the current along [001]", "PBEsol": 14.7, "RPBE": 17.2}, {"member": "(110), with the current at right angles to [001]", "PBEsol": 14.6, "RPBE": 17.7}, {"member": "(101), with the current along [010]", "PBEsol": 11.7, "RPBE": 14.2}, {"member": "(101), with the current at right angles to [010]", "PBEsol": 15.6, "RPBE": 18.4}, {"member": "(011), with the current along [100]", "PBEsol": 14.1, "RPBE": 17.3}, {"member": "(011), with the current at right angles to [100]", "PBEsol": 14.4, "RPBE": 16.9}, {"member": "(111), with the current along [1-10]", "PBEsol": 14.5, "RPBE": 17.5}, {"member": "(111), with the current at right angles to [1-10]", "PBEsol": 14.4, "RPBE": 17.0}], "agreement": {"margin": 0.1, "RPBE against PBEsol": {"on_each_member's_sign": {"agree": 14, "disagree": 0}, "on_each_pair's_order": {"agree": 62, "disagree": 10, "too_close_to_tell": 19}, "mean_difference": 2.76, "mean_absolute_difference_as_percent_of_the_mean_size": 20.0, "mean_absolute_difference_in_changes_between_members_as_percent_of_their_mean_size": 26.8}}}]}